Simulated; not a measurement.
{"formula": "GdVO3", "space_group": "Pnma", "property": "a calculation that gave no result", "of": {"calculation": "a core-hole calculation", "settings": {"element": "Gd", "functional": "hse06"}}, "method": {"name": "a core-hole calculation in HSE06, for the crystal as relaxed in r²SCAN+U (U = 1 eV on V)", "program": "dft"}, "notes": ["The remaining notes are on the crystal's structure and ground state.", "In our tests on oxides, the gap in r²SCAN with a U missed measured ones by 0.5 eV on average, and was about as often too wide as too narrow.", "r²SCAN+U can choose the wrong magnetic order, or give one to a crystal that really has none."], "structure": {"cell": {"a": 5.701, "b": 7.59, "c": 5.331}, "sites": [["Gd", "4c", 0.0675, 0.25, 0.4822], ["V", "4a", 0, 0, 0], ["O", "4c", 0.4626, 0.25, 0.6054], ["O", "8d", 0.1918, 0.5531, 0.6988]], "relaxed_in": "r²SCAN+U (U = 1 eV on V)", "starting_structure": "a calculated one from the Materials Project"}, "ground_state": {"method": "r²SCAN+U", "program": "dft", "energy_above_hull_meV_per_atom": 0, "magnetic_order": "ferrimagnetic"}, "notes_on_the_results": {"notes": ["The electrons did not reach self-consistency."]}, "run_times": {"this_calculation": ["HSE06 single point (20 atoms, 32 k-points, spin-polarised): 8.8 min on 16 vCPUs (AMD EPYC).", "PBEsol+U DFPT permittivity and Born charges with their ground state (20 atoms, 144 k-points, 576-point k-mesh for the field's response in a reduced basis, spin-polarised): 6.8 min on 16 vCPUs (AMD EPYC).", "pydefect, image-charge correction: 2 s on 4 vCPUs (AMD EPYC).", "HSE06 ΔSCF core-level binding energy from a ground state and a core-hole run, with its SCF unconverged (80 atoms, 2×2×2 k-mesh, spin-polarised): 1.9 h on 32 vCPUs (Intel Xeon).", "Together these used 64 vCPU-hours."]}}